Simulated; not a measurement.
{"formula": "MnNi15Zn4", "space_group": "P4/mmm", "property": "Bader charges", "method": {"name": "r²SCAN, with Bader's analysis of the density", "program": "our DFT code", "known_error": "In our tests on over 100 crystals, our DFT code's and VASP's mean charges of an element differed by 0.01 e in the median, and by about 0.3 e at most, in perchlorates, where our DFT code's match a calculation with all the electrons."}, "notes": ["Sites are numbered by element in the order of the structure's list, and are given only where an element's atoms differ by 0.05 e or more.", "A Bader charge is not an oxidation state: in a salt it's usually smaller, and in an alloy it also counts how the atoms share the space.", "Our own script averages the atoms' charges, and gives any maximum of the density on a bond between two like atoms of a non-metal or metalloid to those atoms.", "Electrons between the atoms, as in an electride, count as an atom's unless the density has a maximum there.", "The remaining notes are on the crystal's structure and ground state.", "r²SCAN can give a metal moments that are too large, or that the real one lacks, and can choose the wrong order."], "structure": {"cell": {"a": 3.539, "c": 17.612}, "sites": [["Mn", "1a", 0, 0, 0], ["Ni", "1c", 0.5, 0.5, 0], ["Ni", "2e", 0, 0.5, 0.5], ["Ni", "2h", 0.5, 0.5, 0.2], ["Ni", "2h", 0.5, 0.5, 0.4001], ["Ni", "4i", 0, 0.5, 0.1004], ["Ni", "4i", 0, 0.5, 0.3003], ["Zn", "2g", 0, 0, 0.2008], ["Zn", "2g", 0, 0, 0.4001]], "relaxed_in": "r²SCAN", "starting_structure": "a calculated one from the Alexandria database"}, "values": {"mean_charges_e": {"Mn": 0.69, "Ni": -0.13, "Zn": 0.31}, "charges_of_unlike_sites_e": {"Ni1": -0.21, "Ni2": -0.11, "Ni3": -0.11, "Ni4": -0.1, "Ni5": -0.17, "Ni6": -0.11}, "mean_basin_volumes_Å3": {"Mn": 9.9, "Ni": 11.3, "Zn": 10.4}}, "ground_state": {"method": "r²SCAN", "program": "our DFT code", "energy_above_hull_meV_per_atom": 19, "magnetic_order": "ferromagnetic"}, "run_times": {"this_property": ["Our DFT code, r²SCAN single point with Bader charges (20 atoms, 1,014 k-points, spin-polarised): 2.3 min on 16 vCPUs (AMD EPYC)."]}}